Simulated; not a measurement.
{"material": "amorphous Ti₀.₇Ta₀.₃O₁.₅₆N₀.₃₉ on GaSb", "family": "amorphous insulators on silicon, germanium and other cubic channels", "design": {"channel": "GaSb", "host": "Ti", "guest": "Ta", "share": 0.3, "nitrogen": 0.2}, "what": "one cell of amorphous Ti₀.₇Ta₀.₃O₁.₅₆N₀.₃₉", "formula": "Ta11Ti26N15O57", "method": "Quenched from the melt with the learned potential PET-MAD, which also gave the vibrations, and relaxed with its cell in r²SCAN (our DFT code). The gap with vibrations is from one snapshot, so its difference from the gap at rest is noisy. A gap is at Γ. It passes over one filled level for every 20 anions, and up to as many empty ones that are spread over fewer than ten atoms. Our DFT code is version 0.2.0, and VASP is version 6.6.1, in our patched build r10. PET-MAD gives forces in two ways, as the gradient of its energy and by a quicker direct prediction, which needn't agree with it. This cell was quenched with the gradient, and the glasses in the method's own check against measurements with the direct forces. The optical permittivity is from r²SCAN in VASP.", "check_against_measurements": {"summary": "This method failed its check, against internal photoemission from one group on 12 channels and photoemission from seven groups on silicon. Between channels, a change in the insulator's conduction edge over the channel's valence edge was 0.68 eV off (root mean square), where 0.5 was allowed and predicting no change gives 0.70. A change of insulator was 0.69 eV off for electrons, against 0.64, and 0.87 for holes, against 0.92. Without silica, both were about twice as far off as predicting no change. Against internal photoemission, the conduction edges of insulators other than silica lay 0.5 eV too low on silicon, on average, and 0.5 eV too high on germanium. Barriers for holes were 0.7 eV too high on average, and Al₂O₃'s and HfO₂'s on silicon 0.9 to 2.3 eV too high. Nine of the alloy channels weren't compared, SiGe among them. The channel's gap, which the barrier for electrons subtracts, is unchecked, as are the density, the permittivity and the bonds.", "properties": {}}, "caveats": ["By our own rule, a cell is partly crystallised if its cations' strongest Bragg peak is over half a perfect crystal's. Glassy ones have 0.15 to 0.4 of it, and some lie between.", "The hybrid's gaps of these glasses can miss those of real films by about 2 eV either way. Silica's is 9.9 eV against a measured 8.9 (Afanas'ev and Stesmans, 2000)."], "quench_ps": 14.7, "partly_crystallised": false, "density_g_cm3": 4.975, "optical_permittivity_zz": 5.496, "gap_ev": {"r2scan": 2.515, "hse06": 3.462, "dielectric_dependent_pbe0": 3.652, "dielectric_dependent_pbe0_with_vibrations": 3.565}, "cations": {"Ta": {"anions_around": 6.182, "median_bond_angstrom": 2.021}, "Ti": {"anions_around": 5.269, "median_bond_angstrom": 1.941}}, "largest_force_left_ev_angstrom": 0.03, "structure_from_learned_potential": {"lattice_angstrom": [[11.348, 0.0, 0.0], [0.0, 11.348, 0.0], [0.0, 0.0, 11.348]], "sites_fractional": [["Ta", 0.086, 0.6199, 0.5987], ["O", 0.6091, 0.3449, 0.8182], ["Ti", 0.2549, 0.1797, 0.2561], ["O", 0.3638, 0.3768, 0.4243], ["O", 0.9596, 0.4479, 0.2586], ["O", 0.2824, 0.8684, 0.4247], ["O", 0.0199, 0.6996, 0.4504], ["O", 0.3936, 0.506, 0.1341], ["O", 0.012, 0.2632, 0.5162], ["Ta", 0.8494, 0.7385, 0.2864], ["O", 0.251, 0.3168, 0.1556], ["O", 0.7881, 0.624, 0.1543], ["O", 0.365, 0.1309, 0.3885], ["O", 0.4199, 0.125, 0.7489], ["Ta", 0.1423, 0.3791, 0.4669], ["Ti", 0.29, 0.9052, 0.59], ["O", 0.5388, 0.9724, 0.0877], ["O", 0.8944, 0.854, 0.6079], ["Ti", 0.4284, 0.9005, 0.9769], ["Ti", 0.799, 0.7261, 0.6836], ["O", 0.7857, 0.3649, 0.1145], ["O", 0.9169, 0.1127, 0.9868], ["O", 0.9798, 0.7368, 0.1863], ["O", 0.1154, 0.8681, 0.0316], ["O", 0.3179, 0.922, 0.1412], ["O", 0.7634, 0.7068, 0.844], ["O", 0.3584, 0.6394, 0.3806], ["Ti", 0.1007, 0.4036, 0.185], ["O", 0.0164, 0.6613, 0.9558], ["Ti", 0.6732, 0.8518, 0.8658], ["O", 0.1542, 0.1383, 0.9561], ["O", 0.8273, 0.5042, 0.9187], ["N", 0.6773, 0.1126, 0.7216], ["O", 0.2118, 0.7269, 0.2168], ["Ti", 0.9697, 0.5532, 0.8519], ["Ti", 0.7309, 0.6249, 0.9978], ["Ti", 0.2714, 0.5722, 0.239], ["O", 0.4505, 0.3045, 0.9709], ["O", 0.7199, 0.3672, 0.5938], ["O", 0.2311, 0.5059, 0.558], ["O", 0.7974, 0.6081, 0.374], ["Ti", 0.4159, 0.3357, 0.1193], ["O", 0.9251, 0.0749, 0.6566], ["Ti", 0.7254, 0.3624, 0.95], ["O", 0.1568, 0.0723, 0.1969], ["N", 0.1792, 0.4811, 0.3267], ["N", 0.8443, 0.2785, 0.8695], ["O", 0.2869, 0.2996, 0.8175], ["N", 0.955, 0.6313, 0.7022], ["Ti", 0.0947, 0.7137, 0.0853], ["Ta", 0.4001, 0.5356, 0.5041], ["N", 0.6846, 0.8704, 0.6938], ["Ti", 0.5829, 0.838, 0.1685], ["Ti", 0.7664, 0.0079, 0.3204], ["Ta", 0.0145, 0.259, 0.9153], ["N", 0.7295, 0.8501, 0.247], ["O", 0.416, 0.626, 0.6393], ["Ti", 0.8648, 0.2079, 0.1132], ["Ti", 0.5025, 0.0516, 0.4154], ["O", 0.7363, 0.011, 0.481], ["Ti", 0.3889, 0.2611, 0.53], ["N", 0.4114, 0.5417, 0.8699], ["O", 0.1897, 0.6247, 0.7467], ["Ti", 0.5346, 0.0102, 0.7088], ["Ti", 0.5676, 0.1467, 0.1496], ["N", 0.6078, 0.7543, 0.0099], ["N", 0.6926, 0.1825, 0.0238], ["N", 0.4582, 0.3622, 0.645], ["Ti", 0.7698, 0.1208, 0.8949], ["Ta", 0.435, 0.384, 0.8207], ["O", 0.0943, 0.196, 0.7624], ["O", 0.0899, 0.0124, 0.4867], ["Ta", 0.0157, 0.8619, 0.4984], ["O", 0.3694, 0.7473, 0.941], ["O", 0.3402, 0.827, 0.7129], ["O", 0.2267, 0.251, 0.5672], ["Ti", 0.7136, 0.4939, 0.4867], ["Ta", 0.3473, 0.8222, 0.2762], ["O", 0.5609, 0.5183, 0.462], ["Ta", 0.0666, 0.1389, 0.6019], ["Ti", 0.1922, 0.0011, 0.0572], ["Ti", 0.617, 0.2732, 0.6588], ["O", 0.3987, 0.1609, 0.1555], ["O", 0.8594, 0.115, 0.2437], ["N", 0.6135, 0.5176, 0.0067], ["O", 0.1438, 0.7989, 0.5961], ["Ta", 0.2598, 0.135, 0.8126], ["O", 0.1518, 0.5419, 0.1101], ["N", 0.0096, 0.2962, 0.0817], ["Ti", 0.3346, 0.6714, 0.7777], ["N", 0.5226, 0.9333, 0.8512], ["N", 0.6201, 0.0864, 0.2931], ["O", 0.0509, 0.4157, 0.8622], ["O", 0.7796, 0.9554, 0.9081], ["Ta", 0.4772, 0.6217, 0.0245], ["O", 0.2164, 0.0373, 0.6738], ["O", 0.021, 0.4809, 0.5251], ["O", 0.5555, 0.3065, 0.1875], ["O", 0.5402, 0.1804, 0.5277], ["Ti", 0.808, 0.4699, 0.2412], ["O", 0.3134, 0.0073, 0.9264], ["O", 0.7314, 0.6219, 0.5965], ["Ti", 0.7779, 0.9975, 0.6343], ["O", 0.142, 0.2631, 0.3354], ["O", 0.4523, 0.9669, 0.5621], ["O", 0.9141, 0.8849, 0.3628], ["O", 0.7418, 0.394, 0.3608], ["O", 0.4913, 0.9037, 0.3224], ["N", 0.4575, 0.7246, 0.1773]]}, "structure_after_r2scan": {"lattice_angstrom": [[11.623, 0.176, -0.21], [0.176, 11.217, 0.107], [-0.21, 0.107, 11.163]], "sites_fractional": [["Ta", 0.0846, 0.6171, 0.6003], ["O", 0.6103, 0.3589, 0.8121], ["Ti", 0.2648, 0.1928, 0.2559], ["O", 0.3414, 0.3659, 0.4352], ["O", 0.9423, 0.441, 0.2615], ["O", 0.2941, 0.8392, 0.4232], ["O", 0.9803, 0.7102, 0.4672], ["O", 0.405, 0.5124, 0.1235], ["O", 0.0143, 0.2578, 0.5079], ["Ta", 0.8669, 0.7369, 0.3093], ["O", 0.2666, 0.3517, 0.176], ["O", 0.8036, 0.6388, 0.1542], ["O", 0.3582, 0.1313, 0.3895], ["O", 0.4078, 0.1489, 0.7291], ["Ta", 0.1399, 0.3794, 0.467], ["Ti", 0.2805, 0.9038, 0.5772], ["O", 0.5356, 0.9803, 0.0947], ["O", 0.8693, 0.8386, 0.6234], ["Ti", 0.4469, 0.9078, 0.9721], ["Ti", 0.8174, 0.6951, 0.6854], ["O", 0.7807, 0.3628, 0.1055], ["O", 0.9137, 0.1044, 0.9841], ["O", 0.9947, 0.738, 0.2107], ["O", 0.1179, 0.8731, 0.0421], ["O", 0.3278, 0.9033, 0.1421], ["O", 0.7518, 0.7141, 0.8337], ["O", 0.354, 0.6138, 0.3603], ["Ti", 0.0773, 0.3955, 0.197], ["O", 0.0091, 0.6771, 0.9587], ["Ti", 0.6687, 0.8651, 0.8432], ["O", 0.157, 0.1397, 0.9602], ["O", 0.8341, 0.516, 0.9204], ["N", 0.6802, 0.1296, 0.72], ["O", 0.2383, 0.7039, 0.1812], ["Ti", 0.9809, 0.5473, 0.8712], ["Ti", 0.7333, 0.6504, 0.9993], ["Ti", 0.26, 0.535, 0.2246], ["O", 0.4648, 0.2958, 0.9679], ["O", 0.7237, 0.363, 0.5824], ["O", 0.224, 0.511, 0.5582], ["O", 0.7909, 0.6029, 0.3716], ["Ti", 0.4228, 0.3414, 0.1149], ["O", 0.9525, 0.0301, 0.6255], ["Ti", 0.7333, 0.3857, 0.9383], ["O", 0.1781, 0.0787, 0.197], ["N", 0.1571, 0.4898, 0.3309], ["N", 0.8403, 0.282, 0.8714], ["O", 0.2821, 0.309, 0.8214], ["N", 0.9605, 0.6112, 0.7135], ["Ti", 0.0916, 0.7168, 0.0925], ["Ta", 0.3973, 0.5185, 0.5065], ["N", 0.6488, 0.8964, 0.6754], ["Ti", 0.5926, 0.8472, 0.1871], ["Ti", 0.7672, 0.0132, 0.3328], ["Ta", 0.0117, 0.2456, 0.924], ["N", 0.739, 0.8509, 0.2668], ["O", 0.4066, 0.6222, 0.6343], ["Ti", 0.8558, 0.2033, 0.1139], ["Ti", 0.4911, 0.0426, 0.4107], ["O", 0.7519, 0.0272, 0.4925], ["Ti", 0.3854, 0.2465, 0.5536], ["N", 0.4138, 0.5381, 0.8728], ["O", 0.1898, 0.6243, 0.7499], ["Ti", 0.534, 0.0299, 0.6933], ["Ti", 0.5696, 0.1452, 0.1504], ["N", 0.6142, 0.777, 0.0078], ["N", 0.6956, 0.1598, 0.0325], ["N", 0.4537, 0.372, 0.6378], ["Ti", 0.7676, 0.1245, 0.8942], ["Ta", 0.4325, 0.3814, 0.8207], ["O", 0.0862, 0.1889, 0.7605], ["O", 0.1178, 0.0006, 0.4875], ["Ta", 0.9989, 0.884, 0.5227], ["O", 0.3906, 0.7531, 0.9313], ["O", 0.3313, 0.8245, 0.7052], ["O", 0.2217, 0.2431, 0.5733], ["Ti", 0.7039, 0.4935, 0.4754], ["Ta", 0.3585, 0.7874, 0.2766], ["O", 0.5514, 0.5181, 0.4576], ["Ta", 0.0798, 0.1335, 0.5952], ["Ti", 0.21, 0.9951, 0.0633], ["Ti", 0.6215, 0.2824, 0.6568], ["O", 0.3962, 0.1702, 0.1536], ["O", 0.8541, 0.121, 0.2517], ["N", 0.6271, 0.5344, 0.0062], ["O", 0.1312, 0.7931, 0.5901], ["Ta", 0.2559, 0.1417, 0.8135], ["O", 0.1273, 0.5312, 0.1084], ["N", 0.0048, 0.2835, 0.0896], ["Ti", 0.3348, 0.6688, 0.7746], ["N", 0.5286, 0.9643, 0.8493], ["N", 0.6141, 0.0804, 0.3], ["O", 0.0542, 0.4027, 0.8754], ["O", 0.7928, 0.9605, 0.8448], ["Ta", 0.4872, 0.63, 0.0273], ["O", 0.2204, 0.0348, 0.6821], ["O", 0.0198, 0.4804, 0.5255], ["O", 0.5562, 0.3075, 0.1905], ["O", 0.5344, 0.1709, 0.5382], ["Ti", 0.7951, 0.4766, 0.2312], ["O", 0.3211, 0.015, 0.9273], ["O", 0.7303, 0.6105, 0.5944], ["Ti", 0.7747, 0.9948, 0.6526], ["O", 0.1361, 0.2696, 0.3256], ["O", 0.4349, 0.9724, 0.5581], ["O", 0.9188, 0.9022, 0.3733], ["O", 0.7228, 0.3979, 0.3432], ["O", 0.4868, 0.8959, 0.3257], ["N", 0.4912, 0.7163, 0.1885]]}, "run_times": ["r²SCAN and HSE06 on the channel's crystal in our DFT code (8 atoms): 64 s on 16 vCPUs (AMD EPYC).", "melt and quench of the insulator on the channel with PET-MAD, 10 runs (256 atoms): 622 to 1,309 s each on 16 vCPUs (AMD EPYC, Intel Xeon).", "r²SCAN relaxation of the stack in our DFT code, 10 runs (256 atoms): 350 to 679 s each on 16 vCPUs (AMD EPYC, Intel Xeon).", "melt, quench and vibrations of the glass with PET-MAD, on its energy's gradient, 6 runs (109 atoms): 3,675 to 4,419 s each on 4 vCPUs (AMD EPYC).", "r²SCAN relaxation of the glass in our DFT code, 6 runs (109 atoms): 153 to 516 s each on 16 vCPUs (AMD EPYC, Intel Xeon).", "levels of the glass in our DFT code, once with HSE06 and twice with dielectric-dependent PBE0, 6 runs (109 atoms): 297 to 868 s each on 16 vCPUs (AMD EPYC, Intel Xeon)."]}